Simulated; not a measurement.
{"property": "energy of a planar fault in a random alloy", "host": "GaN", "host_structure": "wurtzite", "alloy": "Ga(1−x)Al(x)N at x = 1", "fault": "I2 stacking fault on (0 0 0 1)", "series": ["The I2 stacking fault on (0 0 0 1) in wurtzite Ga(1−x)Al(x)N"], "definition": "The energy is the excess over the same cell before it slips, for each unit of area. This is a pure end of the alloys' series, in their cell and settings, which are less converged than those of a pure crystal's own record.", "method": "r²SCAN, with plane waves and PAW, in a leaning periodic cell of 144 atoms with no vacuum, and one fault in its 15 Å. Its volume and c/a and atoms were relaxed. After each slip the atoms and the cell's height relaxed again. The plane waves faded out smoothly about a cutoff of 510 eV, with Gaussian smearing of 0.02 eV, and energies are taken to zero width. It was relaxed on 2×2×1 k-points, and its energy is on 3×3×2. The DFT code's search for lower electronic states ran on each final structure, and included magnetic ones. HSE06 and PBEsol repeated it as single points on r²SCAN's structures, at 480 and 480 eV. The structures were scaled by 1.000 for PBEsol, which brings the pure host to that functional's own volume. HSE06 took the coarser mesh, and its energies add r²SCAN's change from that to the finer one. There is no spin–orbit coupling, and no vibration or temperature.", "known_errors": "The changes from the pure host missed their check against six measured alloys, of Cu, Ag, Ni and Ge. All fell, as measured, but five fell too far, and the median error was 91% (19 mJ/m²). In Cu that can take the energy below zero, where the measured ones stay positive. The one semiconductor was GeSi, whose measured change is within its own error. Real alloys needn't be random. Denser k-meshes moved three metallic alloys' energies by about 2 mJ/m² or less, which is up to a third of a small one. Six pure metals in this short cell were within 3 mJ/m² of their own records, which is 16% for Ag. Dilute cells from different seeds can be alike, and then understate the error.", "fault_energy_mJ_per_m2": {"r2SCAN": 206, "HSE06": 226, "PBEsol": 185}, "agreement": "The methods agree on the sign. They span 41, or 20% of their mean size.", "at_the_fault_r2SCAN": {"on_the_coarser_mesh_mJ_per_m2": 211, "expansion_along_the_normal_ang": 0.068, "bonds_across_a_plane": {"Al–N": {"count": 36.0, "mean_ang": 1.895}}}, "before_the_slip_r2SCAN": {"a_ang": 3.107, "c_ang": 4.979, "a_over_the_host's": 0.9758, "bonds_in_the_cell": {"Al–N": {"count": 288.0, "mean_ang": 1.891}}, "mean_bader_charges_e": {"Al": 2.5, "N": -2.5}, "cell_ang": [[9.32, -5.381, 0.0], [0.0, 10.762, 0.0], [0.0, 0.0, 14.938]], "atoms_ang": ["Al 1.553 0.897 0.295", "Al 3.107 3.587 0.295", "Al 4.660 0.897 0.295", "Al 6.214 3.587 0.295", "Al 7.767 0.897 0.295", "Al 0.000 8.968 0.295", "Al 1.553 6.278 0.295", "Al 3.107 -1.794 0.295", "Al 4.660 6.278 0.295", "Al 6.214 -1.794 0.295", "Al 7.767 -4.484 0.295", "Al 0.000 3.587 0.295", "N 1.553 0.897 2.195", "N 3.107 3.587 2.195", "N 4.660 0.897 2.195", "N 6.214 3.587 2.195", "N 7.767 0.897 2.195", "N 0.000 8.968 2.195", "N 1.553 6.278 2.195", "N 3.107 -1.794 2.195", "N 4.660 6.278 2.195", "N 6.214 -1.794 2.195", "N 7.767 -4.484 2.195", "N 0.000 3.587 2.195", "Al 3.107 1.794 2.784", "Al 4.660 4.484 2.784", "Al 6.214 1.794 2.784", "Al 7.767 4.484 2.784", "Al 0.000 7.175 2.784", "Al 1.553 -0.897 2.784", "Al 3.107 7.175 2.784", "Al 4.660 -0.897 2.784", "Al 6.214 -3.587 2.784", "Al 7.767 -0.897 2.784", "Al 0.000 1.794 2.784", "Al 1.553 4.484 2.784", "N 3.107 1.794 4.685", "N 4.660 4.484 4.685", "N 6.214 1.794 4.685", "N 7.767 4.484 4.685", "N 0.000 7.175 4.685", "N 1.553 -0.897 4.685", "N 3.107 7.175 4.685", "N 4.660 -0.897 4.685", "N 6.214 -3.587 4.685", "N 7.767 -0.897 4.685", "N 0.000 1.794 4.685", "N 1.553 4.484 4.685", "Al 1.553 0.897 5.274", "Al 3.107 3.587 5.274", "Al 4.660 0.897 5.274", "Al 6.214 3.587 5.274", "Al 7.767 0.897 5.274", "Al 0.000 8.968 5.274", "Al 1.553 6.278 5.274", "Al 3.107 -1.794 5.274", "Al 4.660 6.278 5.274", "Al 6.214 -1.794 5.274", "Al 7.767 -4.484 5.274", "Al 0.000 3.587 5.274", "N 1.553 0.897 7.174", "N 3.107 3.587 7.174", "N 4.660 0.897 7.174", "N 6.214 3.587 7.174", "N 7.767 0.897 7.174", "N 0.000 8.968 7.174", "N 1.553 6.278 7.174", "N 3.107 -1.794 7.174", "N 4.660 6.278 7.174", "N 6.214 -1.794 7.174", "N 7.767 -4.484 7.174", "N 0.000 3.587 7.174", "Al 3.107 1.794 7.764", "Al 4.660 4.484 7.764", "Al 6.214 1.794 7.764", "Al 7.767 4.484 7.764", "Al 0.000 7.175 7.764", "Al 1.553 -0.897 7.764", "Al 3.107 7.175 7.764", "Al 4.660 -0.897 7.764", "Al 6.214 -3.587 7.764", "Al 7.767 -0.897 7.764", "Al 0.000 1.794 7.764", "Al 1.553 4.484 7.764", "N 3.107 1.794 9.664", "N 4.660 4.484 9.664", "N 6.214 1.794 9.664", "N 7.767 4.484 9.664", "N 0.000 7.175 9.664", "N 1.553 -0.897 9.664", "N 3.107 7.175 9.664", "N 4.660 -0.897 9.664", "N 6.214 -3.587 9.664", "N 7.767 -0.897 9.664", "N 0.000 1.794 9.664", "N 1.553 4.484 9.664", "Al 1.553 0.897 10.253", "Al 3.107 3.587 10.253", "Al 4.660 0.897 10.253", "Al 6.214 3.587 10.253", "Al 7.767 0.897 10.253", "Al 0.000 8.968 10.253", "Al 1.553 6.278 10.253", "Al 3.107 -1.794 10.253", "Al 4.660 6.278 10.253", "Al 6.214 -1.794 10.253", "Al 7.767 -4.484 10.253", "Al 0.000 3.587 10.253", "N 1.553 0.897 12.154", "N 3.107 3.587 12.154", "N 4.660 0.897 12.154", "N 6.214 3.587 12.154", "N 7.767 0.897 12.154", "N 0.000 8.968 12.154", "N 1.553 6.278 12.154", "N 3.107 -1.794 12.154", "N 4.660 6.278 12.154", "N 6.214 -1.794 12.154", "N 7.767 -4.484 12.154", "N 0.000 3.587 12.154", "Al 3.107 1.794 12.743", "Al 4.660 4.484 12.743", "Al 6.214 1.794 12.743", "Al 7.767 4.484 12.743", "Al 0.000 7.175 12.743", "Al 1.553 -0.897 12.743", "Al 3.107 7.175 12.743", "Al 4.660 -0.897 12.743", "Al 6.214 -3.587 12.743", "Al 7.767 -0.897 12.743", "Al 0.000 1.794 12.743", "Al 1.553 4.484 12.743", "N 3.107 1.794 14.643", "N 4.660 4.484 14.643", "N 6.214 1.794 14.643", "N 7.767 4.484 14.643", "N 0.000 7.175 14.643", "N 1.553 -0.897 14.643", "N 3.107 7.175 14.643", "N 4.660 -0.897 14.643", "N 6.214 -3.587 14.643", "N 7.767 -0.897 14.643", "N 0.000 1.794 14.643", "N 1.553 4.484 14.643"]}, "run_times": ["r²SCAN relaxation of the perfect crystal, in the DFT code (4 atoms): 12 s on 8 vCPUs (AMD EPYC).", "r²SCAN relaxation and single point of the perfect alloy, in the DFT code (144 atoms): 103 s on 16 vCPUs (AMD EPYC).", "r²SCAN relaxation and single point of the alloy, slipped on one plane, in the DFT code (144 atoms): 71 s on 16 vCPUs (AMD EPYC).", "HSE06 single points on r²SCAN's structures, in the DFT code (144 atoms): 16 s on one H200.", "PBEsol search for the perfect crystal's volume, in the DFT code (4 atoms): 4 s on 8 vCPUs (AMD EPYC).", "PBEsol single points on r²SCAN's structures, in the DFT code, 2 runs (144 atoms): 21 to 25 s each on 16 vCPUs (AMD EPYC)."]}